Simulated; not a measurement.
{"formula": "CuBSe2", "space_group": "C2/m", "property": "orbital make-up of the electronic states", "method": {"name": "r²SCAN, with Löwdin's projections of the states", "program": "our DFT code", "known_error": "In our tests on 61 crystals, our DFT code and VASP agreed within 0.05 eV on a centre and 1 point on a share nine times in ten, but another choice of orbitals often changes a share by 10 to 60% of itself, and typically moves a centre by 0.1 eV, or by 0.3 for an early metal's d and 0.7 for a metal's p."}, "notes": ["Our DFT code projects the states on free atoms' orbitals, made orthogonal by Löwdin's method, and our own script averages over energy, so counts and shares are approximate.", "A shell's centre is the mean energy of the middle 80% of its filled states, over all its element's atoms, and its marks are the means around their 10% and 90% points. Its count includes its share of the bonds, so a formally empty shell has one too.", "Energies are from the Fermi level, and states are counted down to −12 eV, or −17 for B 2p and Se 4p. A shell may have gaps between its marks, so its centre is a mean and needn't be a level. Weight in a distant band can pull a mark far out, and the centre too.", "Densities of states are of both spins, and are converged to about 5%, except beside narrow peaks and in dips. Those at the Fermi level are averaged over about 0.1 eV, so beside a steep edge they take in its tail.", "The rest of the states lies in shells that aren't named, such as most elements' outer s, or in no orbital, as between the atoms. Most metals' empty p shells aren't projected on, so their neighbours' counts and shares take in part of that weight.", "These states are calculated without spin–orbit coupling, which would split Se 4p.", "The remaining notes are on the crystal's structure and ground state.", "r²SCAN puts Cu's and Ag's filled d levels too high, so such a compound's gap is typically 0.6 to 1.1 eV too narrow, and can close."], "values": {"filled_shells": {"Cu 3d": {"electrons_per_atom": 9.6, "centre_eV": -2.76, "lower_mark_eV": -4.1, "upper_mark_eV": -1.8}, "B 2p": {"electrons_per_atom": 2.3, "centre_eV": null, "lower_mark_eV": null, "upper_mark_eV": -1.6}, "Se 4p": {"electrons_per_atom": 4.4, "centre_eV": -3.62, "lower_mark_eV": -6.6, "upper_mark_eV": -1.1}}, "states_at_the_fermi_level_per_eV_per_atom": 0.16, "mean_states_per_eV_per_atom_in_ranges_from_the_fermi_level": {"−1.5 to 0 eV": 0.37, "−0.3 to 0 eV": 0.17, "0 to 0.3 eV": 0.2, "0 to 1.5 eV": 0.17}, "shares_at_the_fermi_level_percent": {"Se 4p": 63, "Cu 3d": 27, "B 2p": 3, "the rest": 8}, "states_at_the_fermi_level_per_eV_per_atom_of_its_element": {"Cu 3d": 0.17, "B 2p": 0.018, "Se 4p": 0.2}}, "structure": {"cell": {"a": 10.091, "b": 7.264, "c": 4.068, "beta": 95.25}, "sites": [["Cu", "4e", 0.25, 0.25, 0], ["B", "4i", 0.0398, 0, 0.3288], ["Se", "4g", 0, 0.2218, 0], ["Se", "4i", 0.2452, 0, 0.3774]], "relaxed_in": "r²SCAN", "starting_structure": "a calculated one from the Alexandria database"}, "ground_state": {"method": "r²SCAN", "program": "our DFT code", "energy_above_hull_meV_per_atom": 99, "magnetic_order": "none"}, "notes_on_the_results": {"notes": ["Part of B 2p lies far down, among the s bands, which pull its lower mark down to −14.0 eV, and can pull its centre too, which comes out at −5.62 eV, so neither is given as a value.", "Within 1.5 eV of the Fermi level the density of states, per eV and atom and averaged over about 0.1 eV, is highest (0.70) at the lower end of that range. Within 1.5 eV of the Fermi level it is lowest (0.000) at the upper end of that range.", "The remaining notes are on the crystal's structure and ground state.", "Another structure of this formula, one from the Materials Project in space group I-42d, lies 57 meV per atom below the crystal."]}, "run_times": {"this_property": ["Our DFT code, r²SCAN single point with density of states (8 atoms, 324 k-points, 1,936-point k-mesh for the density of states): 30 s on 16 vCPUs (AMD EPYC)."]}}